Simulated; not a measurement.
{"formula": "HfFeGa5", "space_group": "P4/mmm", "property": "surface energy and work function", "of": {"face": "(1 1 2)", "termination": "2 Ga, with HfFeGa at 0.23 Å beneath it as cut"}, "method": {"name": "r²SCAN on a slab", "program": "dft", "known_error": "In our r²SCAN tests on four faces of Fe and Ni, work functions were 0.25 to 1.0 eV too low, and Fe's mean surface energy matched measurement; other magnets' are untested."}, "notes": ["The slab was started in the crystal's magnetic order, and no other was tried at the face.", "The surface stress is rough: in our test on one face of a metal, it went from 0.8 to 1.9 N/m with the mesh and the thickness.", "The moments are sizes, for each element's outermost atoms, however deep those lie. Each is within a sphere whose radius is about 0.4 of its atom's shortest bond, so a change in that bond at the face changes the value by that alone.", "The cut breaks 19.6 Ga–Ga (2.62 to 2.90 Å), 11.7 Hf–Ga (2.88 to 2.90 Å), 7.8 Fe–Ga (2.43 Å) and 3.9 Hf–Fe (3.33 Å) bonds per nm², for the two new faces together.", "The slab is bare and stoichiometric. A learned potential (PET-OMat) chose its cut and starting positions, from which r²SCAN relaxed it. A reconstruction may have been missed, and no other thickness was tried.", "The values leave out spin–orbit coupling.", "The remaining notes are on the crystal's structure and ground state.", "r²SCAN puts the magnetic metals Cr, Fe and Co too low in energy beside many of their compounds, so one that has been made can seem unstable, most of all where that element is among its competing phases.", "r²SCAN can give a metal moments that are too large, or that the real one lacks, and can choose the wrong order."], "structure": {"cell": {"a": 4.097, "c": 6.656}, "sites": [["Hf", "1a", 0, 0, 0], ["Fe", "1b", 0, 0, 0.5], ["Ga", "1c", 0.5, 0.5, 0], ["Ga", "4i", 0, 0.5, 0.3032]], "relaxed_in": "r²SCAN", "starting_structure": "a calculated one from the Alexandria database", "slab": {"atoms": 70, "thickness_A": 10.9, "surface_cell": {"a": 5.79, "b": 17.65, "gamma": 90.0}}}, "values": {"surface_energy_J_per_m2": 1.04, "work_function_eV": 4.52, "tensile_surface_stress_averaged_over_directions_N_per_m": 2.6, "outer_atoms_move_out_from_slab_middle_A": {"Ga": 0.2}, "moment_within_spheres_of_topmost_atoms_μB": {"Fe": 2.41}, "their_moment_within_spheres_in_the_crystal_μB": {"Fe": 1.74}}, "ground_state": {"method": "r²SCAN", "program": "dft", "energy_above_hull_meV_per_atom": 13, "magnetic_order": "antiferromagnetic"}, "run_times": {"this_property": ["The learned potential PET-OMat, first guess at the structure, which DFT may not use (14 atoms): 8 s on 4 vCPUs (Intel Xeon).", "The learned potential PET-OMat, screening and relaxations of candidate slabs, 3 runs (at most 96 atoms): from 52 s (1 face) to 3.2 min (12 faces) on 16 vCPUs, summing to 4.9 min.", "r²SCAN relaxation in a fixed cell, 3 runs (spin-polarised, cell with vacuum): from 47 s (28 atoms, 49 k-points, 5 steps) to 6.2 min (70 atoms, 21 k-points, 7 steps) on 16 vCPUs, summing to 9.2 min.", "r²SCAN single point, 6 runs (spin-polarised): from 21 s (14 atoms, 10×10×10 k-mesh) to 4.0 min (70 atoms, 40 k-points, cell with vacuum) on 16 vCPUs, summing to 8.8 min.", "Together these used 6.1 vCPU-hours.", "These runs were for 3 cuts of its faces together."]}}